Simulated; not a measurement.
{"formula": "Zr4Fe3Al16", "space_group": "P4/mmm", "property": "electric field gradients and quadrupole couplings", "method": {"name": "r²SCAN", "program": "dft", "known_error": "In our tests on 74 crystals, none a known magnet or with a U, 83 quadrupole couplings lay typically 10% from the measured ones, but small ones can be far off, and in four salts with nearly degenerate d orbitals Fe's Mössbauer splittings were mostly 1.6 to 3 times too large."}, "notes": ["The gradients are for atoms at rest. Vzz is the tensor's principal value of largest size. A coupling is the size of eQVzz/h, for the isotope's tabulated quadrupole moment Q (Stone, IAEA, INDC(NDS)-0833, 2021). A site's number counts its element's sites in the structure's order.", "The gradients are those of the magnetic state, whose order, uneven filling of the orbitals or slight distortion can give a site a gradient or an asymmetry that the structure's symmetry forbids. Where it makes a site's atoms differ, the largest is given. An NQR line leaves out the hyperfine field of that order, which would split it.", "The remaining notes are on the crystal's structure and ground state.", "r²SCAN puts the magnetic metals Cr, Fe and Co too low in energy beside many of their compounds, so one that has been made can seem unstable, most of all where that element is among its competing phases.", "r²SCAN can give a metal moments that are too large, or that the real one lacks, and can choose the wrong order."], "caution": "Some of these results are doubtful; see the notes after them.", "values": {"sites": {"Zr": {"Vzz_1e21_V_per_m2": 3.01, "asymmetry": 0.15, "isotope": "91Zr", "quadrupole_coupling_size_MHz": 12.8, "highest_NQR_line_MHz": 3.83}, "Fe1": {"Vzz_1e21_V_per_m2": -1.66, "asymmetry": 0.0}, "Fe2": {"Vzz_1e21_V_per_m2": 2.53, "asymmetry": 0.2}, "Al1": {"Vzz_1e21_V_per_m2": -0.81, "asymmetry": 0.05, "Vzz_axis": "along c (towards a neighbouring Fe)", "isotope": "27Al", "quadrupole_coupling_size_MHz": 2.88, "highest_NQR_line_MHz": 0.862}, "Al2": {"Vzz_1e21_V_per_m2": 1.72, "asymmetry": 0.01, "Vzz_axis": "along c", "isotope": "27Al", "quadrupole_coupling_size_MHz": 6.1, "highest_NQR_line_MHz": 1.83}, "Al3": {"Vzz_1e21_V_per_m2": 1.07, "asymmetry": 0.3, "Vzz_axis": "along c", "isotope": "27Al", "quadrupole_coupling_size_MHz": 3.8, "highest_NQR_line_MHz": 1.12}, "Al4": {"Vzz_1e21_V_per_m2": 4.07, "asymmetry": 0.41, "Vzz_axis": "at 87° to its shortest bond (to Fe)", "isotope": "27Al", "quadrupole_coupling_size_MHz": 14.4, "highest_NQR_line_MHz": 4.2}}}, "structure": {"cell": {"a": 5.859, "c": 10.886}, "sites": [["Zr", "4i", 0, 0.5, 0.1919], ["Fe", "1a", 0, 0, 0], ["Fe", "2e", 0, 0.5, 0.5], ["Al", "2g", 0, 0, 0.2124], ["Al", "2h", 0.5, 0.5, 0.1927], ["Al", "4j", 0.2765, 0.2765, 0], ["Al", "8r", 0.252, 0.252, 0.3821]], "relaxed_in": "r²SCAN", "starting_structure": "a calculated one from the Alexandria database"}, "ground_state": {"method": "r²SCAN", "program": "dft", "energy_above_hull_meV_per_atom": 79, "magnetic_order": "antiferromagnetic", "kind_of_order_is_decided_in_this_method": false}, "notes_on_the_results": {"notes": ["By Löwdin's projections, Al2's p orbital along the axis of Vzz holds 0.68 electrons, and the two across it 0.78 each on average; Al3's p orbital along the axis of Vzz holds 0.74 electrons, and the two across it 0.76 each on average; Al4's p orbital along the axis of Vzz holds 0.59 electrons, and the two across it 0.81 each on average. These counts move charge from anions to cations, so they compare only between sites with like neighbours, and to about 0.03 electron. In our tests such counts followed large changes of a gradient, but not always those of about 10%.", "At Zr, Fe1 and Fe2, a coarser mesh of k-points may change the gradient by up to a quarter, or by 0.04 × 10²¹ V/m² where it is small.", "The remaining notes are on the crystal's structure and ground state.", "The magnetic order is undecided, since the lowest states are too close to rank with confidence."]}, "run_times": {"this_property": ["r²SCAN single point with electric field gradients, 2 runs (46 atoms, spin-polarised): 75 s (72 k-points) and 1.9 min (243 k-points) on 16 vCPUs (AMD EPYC).", "r²SCAN single point (46 atoms, 144 k-points, spin-polarised): 3.1 min on 16 vCPUs (AMD EPYC).", "Together these used 1.7 vCPU-hours."]}}